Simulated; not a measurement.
{"formula": "C10H9ClO3", "space_group": "P-1", "property": "electric field gradients and quadrupole couplings", "method": {"name": "r²SCAN+rVV10", "program": "dft", "known_error": "In our tests on 74 crystals, 83 quadrupole couplings of various elements lay typically 10% from the measured ones, and within 25% four times in five, though small ones can be far off."}, "notes": ["The gradients are for atoms at rest. Vzz is the tensor's principal value of largest size. A coupling is the size of eQVzz/h, for the isotope's tabulated quadrupole moment Q (Stone, IAEA, INDC(NDS)-0833, 2021). A site's number counts its element's sites in the structure's order.", "Our tests had no ²H. Where water or a CH₃, NH₃ or NH₄ group turns, a measured coupling is an average, and can be far smaller.", "The remaining notes are on the crystal's structure and ground state.", "In a crystal of molecules, the gap in r²SCAN+rVV10 was typically 35 to 45% narrower than by G₀W₀ in our tests."], "caution": "Some of these results are doubtful; see the notes after them.", "values": {"sites": {"C1": {"Vzz_1e21_V_per_m2": -1.27, "asymmetry": 0.36}, "C2": {"Vzz_1e21_V_per_m2": 4.59, "asymmetry": 0.19}, "C3": {"Vzz_1e21_V_per_m2": 4.74, "asymmetry": 0.3}, "C4": {"Vzz_1e21_V_per_m2": 3.55, "asymmetry": 0.96}, "C5": {"Vzz_1e21_V_per_m2": 1.47, "asymmetry": 0.58}, "C6": {"Vzz_1e21_V_per_m2": 3.22, "asymmetry": 0.24}, "C7": {"Vzz_1e21_V_per_m2": -3.64, "asymmetry": 0.13}, "C8": {"Vzz_1e21_V_per_m2": 3.63, "asymmetry": 0.07}, "C9": {"Vzz_1e21_V_per_m2": 1.87, "asymmetry": 0.38}, "C10": {"Vzz_1e21_V_per_m2": 2.53, "asymmetry": 0.08}, "H1": {"Vzz_1e21_V_per_m2": 2.77, "asymmetry": 0.04, "isotope": "2H", "quadrupole_coupling_size_MHz": 0.191, "highest_NQR_line_MHz": 0.146}, "H2": {"Vzz_1e21_V_per_m2": 2.8, "asymmetry": 0.04, "isotope": "2H", "quadrupole_coupling_size_MHz": 0.194, "highest_NQR_line_MHz": 0.147}, "H3": {"Vzz_1e21_V_per_m2": 2.84, "asymmetry": 0.06, "isotope": "2H", "quadrupole_coupling_size_MHz": 0.196, "highest_NQR_line_MHz": 0.15}, "H4": {"Vzz_1e21_V_per_m2": 2.84, "asymmetry": 0.05, "isotope": "2H", "quadrupole_coupling_size_MHz": 0.196, "highest_NQR_line_MHz": 0.15}, "H5": {"Vzz_1e21_V_per_m2": 2.72, "asymmetry": 0.05, "isotope": "2H", "quadrupole_coupling_size_MHz": 0.188, "highest_NQR_line_MHz": 0.143}, "H6": {"Vzz_1e21_V_per_m2": 3.58, "asymmetry": 0.14, "isotope": "2H", "quadrupole_coupling_size_MHz": 0.248, "highest_NQR_line_MHz": 0.194}, "H7": {"Vzz_1e21_V_per_m2": 2.83, "asymmetry": 0.09, "isotope": "2H", "quadrupole_coupling_size_MHz": 0.196, "highest_NQR_line_MHz": 0.151}, "H8": {"Vzz_1e21_V_per_m2": 2.22, "asymmetry": 0.19, "isotope": "2H", "quadrupole_coupling_size_MHz": 0.153, "highest_NQR_line_MHz": 0.122}, "H9": {"Vzz_1e21_V_per_m2": 2.93, "asymmetry": 0.07, "isotope": "2H", "quadrupole_coupling_size_MHz": 0.203, "highest_NQR_line_MHz": 0.155}, "O1": {"Vzz_1e21_V_per_m2": 12.5, "asymmetry": 0.11, "isotope": "17O", "quadrupole_coupling_size_MHz": 7.74, "highest_NQR_line_MHz": 2.32}, "O2": {"Vzz_1e21_V_per_m2": 15.2, "asymmetry": 0.6, "isotope": "17O", "quadrupole_coupling_size_MHz": 9.42, "highest_NQR_line_MHz": 2.66}, "O3": {"Vzz_1e21_V_per_m2": -11.6, "asymmetry": 0.79, "isotope": "17O", "quadrupole_coupling_size_MHz": 7.19, "highest_NQR_line_MHz": 1.97}, "Cl": {"Vzz_1e21_V_per_m2": 35.0, "asymmetry": 0.02, "Vzz_axis": "towards a neighbouring C", "isotope": "35Cl", "quadrupole_coupling_size_MHz": 69.2, "highest_NQR_line_MHz": 34.6}}}, "structure": {"cell": {"a": 4.951, "b": 7.838, "c": 11.799, "alpha": 99.82, "beta": 88.74, "gamma": 101.4}, "sites": [["C", "2i", 0.0073, 0.0586, 0.3263], ["C", "2i", 0.0563, 0.7789, 0.6665], ["C", "2i", 0.1357, 0.1051, 0.748], ["C", "2i", 0.2193, 0.0391, 0.4047], ["C", "2i", 0.2462, 0.7205, 0.7346], ["C", "2i", 0.3231, 0.7975, 0.8487], ["C", "2i", 0.3515, 0.5696, 0.6848], ["C", "2i", 0.3889, 0.4132, 0.1421], ["C", "2i", 0.4624, 0.4936, 0.2542], ["C", "2i", 0.5016, 0.7312, 0.91], ["H", "2i", 0.0439, 0.3213, 0.4027], ["H", "2i", 0.1603, 0.217, 0.7032], ["H", "2i", 0.2301, 0.9051, 0.8911], ["H", "2i", 0.2448, 0.4636, 0.095], ["H", "2i", 0.3349, 0.0928, 0.779], ["H", "2i", 0.3334, 0.3856, 0.5502], ["H", "2i", 0.374, 0.6048, 0.2946], ["H", "2i", 0.4182, 0.8718, 0.4485], ["H", "2i", 0.4428, 0.2089, 0.002], ["O", "2i", 0.2697, 0.8785, 0.3924], ["O", "2i", 0.2669, 0.4947, 0.5769], ["O", "2i", 0.3452, 0.1607, 0.4782], ["Cl", "2i", 0.0591, 0.829, 0.1244]], "relaxed_in": "r²SCAN+rVV10", "starting_structure": "a measured one from the Crystallography Open Database"}, "ground_state": {"method": "r²SCAN+rVV10", "program": "dft", "energy_above_hull_meV_per_atom": 209, "magnetic_order": "none"}, "notes_on_the_results": {"notes": ["By Löwdin's projections, Cl's p orbital along the axis of Vzz holds 1.29 electrons, and the two across it 1.96 each on average. These counts move charge from anions to cations, so they compare only between sites with like neighbours, and to about 0.03 electron. In our tests such counts followed large changes of a gradient, but not always those of about 10%.", "Where the asymmetry is near 1, Vzz's sign and axis say little.", "The remaining notes are on the crystal's structure and ground state.", "Its volume ends 5% smaller than in the measured structure from which it began. The calculation leaves out thermal and zero-point expansion."]}, "run_times": {"this_property": ["r²SCAN+rVV10 single point with electric field gradients (46 atoms, 112 k-points): 19 s on 16 vCPUs (AMD EPYC).", "r²SCAN+rVV10 single point (46 atoms, 112 k-points): 31 s on 16 vCPUs (AMD EPYC).", "Together these used 13 vCPU-minutes."]}}